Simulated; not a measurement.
{"material": "amorphous SiO₂/largely crystalline HfO₂ with an oxide layer of 75% Nb and 25% Zr", "family": "dipole layers between amorphous silica and largely crystalline hafnia", "design": {"dopant": "Nb", "codopant": "Zr", "share": 25}, "added_cations_1e14_per_cm2": {"Nb": 5.44, "Zr": 1.81}, "method": "Learned potentials made this structure. NEP89 quenched the two films, and PET-MAD relaxed them, and then, with every mass set to 25 u, melted the middle of the stack at 5000 K, held it at 3200 K for 4.5 ps, cooled it to 1400 K in 9 ps and then to 100 K, and relaxed it. r²SCAN at 500 eV (PAW, Γ point, dipole correction) then relaxed it for up to 12 steps, towards 0.12 eV/Å. Atoms tagged 0 stayed where the potentials put them, and those tagged 2 moved as one body. The undoped stacks' and crystalline oxides' values were calculated beforehand in the DFT code, with the same PAW files. A threshold shift is the vacuum step of a blank, which is the same stack with a layer of HfO₂, less this stack's.", "check_against_measurements": "This method missed its check: for six elements, differences between mean shifts were 0.32 V off, where 0.25 was allowed and predicting no change gives 0.44. That supports a large change's direction, and not its size. The other quantities are unchecked. No measured shift was compared for Nb. No measured shift was compared for Zr.", "limits": "There is no silicon channel, gate metal or fixed charge, and the layer was put at the interface by hand. The potentials have no explicit long-range electrostatics. PET-MAD's energies favour large dipoles more than r²SCAN's do, so it probably exaggerates differences between layers. The slab's free faces can set its gap. The melt's height is fixed by an assumed volume for each oxide, which the added thickness mostly repeats.", "note": "This is one small glass. Its step scatters from glass to glass by 0.6 to 1.2 V, depending on the layer, so only the mean of many is a prediction. A state's shares are as the DFT code divides it among the atoms, and another division would give other shares.", "zero_of_the_shifts": "The blank only adds HfO₂ to HfO₂, which should shift nothing, yet its vacuum step lies 0.26 ± 0.05 V from that of the stack with no layer, for an unknown cause. So the zero of these shifts is unsure by about that much, and those from the blank were mostly more negative than the measured ones. This layer's mean shift is negative from the blank and positive from the stack with no layer, so the calculation doesn't show which way it moves a threshold.", "threshold_shift_of_all_cells_V": {"mean": -0.156, "standard_error": 0.06, "cells": 126, "mean_from_the_stack_with_no_layer": 0.112}, "r2SCAN": {"vacuum_step_hafnia_less_silica_eV": -1.472, "slab_gap_eV": 2.841, "highest_filled_state_shares": {"O": 0.94, "Si": 0.0, "Hf": 0.04, "Zr": 0.0, "Nb": 0.01}, "lowest_empty_state_shares": {"O": 0.34, "Si": 0.0, "Hf": 0.03, "Zr": 0.0, "Nb": 0.63}, "threshold_shift_V": -0.048, "largest_force_left_eV_per_angstrom": 0.072, "dopants": {"Nb": {"effective_coordination_number": 4.96, "oxygen_bond_angstrom": 1.944, "share_of_its_oxygens_on_Si": 0.11, "share_of_its_oxygens_on_Hf": 0.78}, "Zr": {"effective_coordination_number": 4.77, "oxygen_bond_angstrom": 2.047, "share_of_its_oxygens_on_Si": 0.36, "share_of_its_oxygens_on_Hf": 0.45}}, "Si_O_Si_bridges": 44, "oxygens_on_one_Si": 8, "O_O_bonds": 0}, "structure_from_the_learned_potentials": {"cell_angstrom": [10.5, 10.5, 30.0], "elements": "O Si O Si O O O Si O O Si Si O O Si Si O Si O Si O O O O O O Si O O Si Si O Si O O O O O O O O O Si O Si Si Si Si O O O O O O O O Si Si O O O O Si Si O O Si O O O O Si O O Hf O Hf O O O O O O O Hf Hf O Hf O O O O O O O O O O O Hf O Hf O O O Hf Hf O Hf O Hf O O O O Hf O O O O O Hf Hf Hf O Hf O Hf O O O O O Hf Hf O Hf Hf Hf O Hf O Hf O O O O O O O O O O Zr O O O Nb Nb O O Nb Zr O O Nb O O Nb Nb O", "tags": "100110101110011100010110001110011100100000011001011110001000101100111110121121111111111222122111222222212111222122212121222111112221211222211122111111111111111111111111111", "positions_angstrom": [[6.119, 1.82, 12.661], [8.084, 5.656, 6.809], [2.458, 1.23, 8.005], [1.512, 2.184, 11.319], [4.096, 6.091, 10.146], [4.621, 7.228, 5.714], [2.267, 3.017, 10.12], [8.967, 0.831, 7.393], [2.141, 7.561, 13.626], [5.773, 8.215, 10.75], [4.428, 5.412, 11.596], [7.81, 8.662, 7.011], [7.625, 8.585, 8.644], [8.435, 6.4, 10.913], [1.098, 6.868, 12.553], [6.589, 9.205, 9.765], [8.011, 5.58, 8.438], [2.859, 3.557, 5.976], [8.404, 7.239, 6.482], [8.696, 6.824, 12.46], [5.014, 1.647, 7.452], [10.128, 7.551, 12.592], [8.881, 1.605, 10.662], [6.356, 9.006, 6.379], [0.539, 3.223, 8.174], [4.599, 8.04, 8.177], [6.294, 2.864, 11.403], [9.538, 4.202, 9.972], [5.288, 6.461, 12.5], [5.016, 5.669, 6.128], [3.93, 6.607, 8.604], [7.288, 10.119, 10.889], [1.237, 7.372, 9.473], [3.234, 4.945, 12.572], [9.648, 1.973, 6.445], [4.716, 5.544, 7.706], [1.256, 0.77, 10.594], [10.43, 6.488, 9.161], [6.643, 5.344, 6.044], [5.637, 10.237, 8.967], [2.336, 6.854, 8.362], [2.965, 3.714, 7.588], [6.07, 1.26, 8.599], [7.76, 3.554, 11.676], [5.962, 7.906, 12.338], [10.417, 3.417, 6.655], [4.815, 8.59, 6.648], [8.601, 0.253, 11.516], [9.85, 0.458, 8.688], [9.798, 9.762, 11.098], [8.412, 0.617, 13.08], [0.131, 2.936, 11.879], [1.654, 7.072, 11.03], [3.967, 4.629, 5.381], [7.546, 1.38, 7.952], [0.984, 8.976, 9.253], [7.239, 1.506, 13.836], [3.644, 0.997, 6.863], [3.87, 9.921, 6.433], [9.304, 4.615, 6.424], [5.273, 4.075, 11.356], [1.226, 3.705, 5.672], [9.096, 5.705, 9.621], [9.198, 3.118, 11.084], [8.76, 9.914, 6.606], [3.258, 1.998, 5.616], [0.226, 10.257, 9.854], [6.686, 0.503, 15.065], [6.073, 2.15, 9.954], [3.02, 3.777, 15.553], [2.352, 2.237, 12.685], [2.073, 2.758, 8.54], [6.926, 10.458, 19.238], [3.156, 9.138, 22.797], [2.21, 10.028, 17.832], [3.872, 0.514, 18.482], [1.404, 8.024, 23.082], [2.093, 5.857, 18.902], [1.607, 0.367, 19.63], [9.798, 2.278, 18.809], [9.851, 5.038, 19.696], [3.56, 3.228, 18.654], [4.835, 0.232, 20.743], [7.018, 5.307, 15.81], [3.234, 1.558, 20.209], [3.096, 6.953, 20.236], [5.009, 7.976, 20.872], [10.155, 0.111, 24.185], [8.403, 4.209, 24.611], [4.902, 4.208, 24.619], [6.994, 5.328, 18.457], [8.406, 1.403, 24.56], [1.406, 9.463, 24.609], [8.211, 7.69, 20.976], [2.959, 9.352, 15.944], [4.709, 5.57, 20.257], [10.154, 9.138, 22.796], [8.403, 9.46, 24.611], [4.904, 6.651, 24.562], [3.156, 5.358, 24.187], [10.151, 1.361, 22.601], [3.156, 0.108, 24.188], [1.401, 6.652, 24.554], [9.538, 7.338, 18.498], [1.4, 1.404, 24.558], [10.41, 1.301, 20.461], [8.758, 4.526, 15.07], [8.78, 1.771, 16.416], [6.654, 0.109, 24.188], [3.157, 3.889, 22.797], [8.402, 2.773, 23.085], [8.464, 2.339, 20.87], [6.65, 3.89, 22.798], [3.156, 1.362, 22.605], [4.905, 9.459, 24.615], [5.362, 4.049, 19.174], [6.649, 6.612, 22.606], [1.512, 2.496, 20.968], [6.652, 9.14, 22.795], [3.314, 8.454, 18.88], [10.154, 6.611, 22.601], [8.403, 8.024, 23.085], [6.653, 5.358, 24.189], [9.494, 8.29, 16.586], [9.762, 6.284, 16.104], [9.99, 8.131, 20.265], [6.254, 7.671, 18.608], [5.111, 9.399, 19.191], [1.407, 4.21, 24.611], [3.155, 6.612, 22.604], [4.908, 1.402, 24.564], [7.763, 2.918, 14.409], [8.406, 6.65, 24.555], [0.167, 5.695, 17.851], [6.589, 6.576, 20.396], [10.155, 3.887, 22.796], [4.904, 8.022, 23.086], [1.406, 2.773, 23.084], [10.155, 5.358, 24.184], [1.392, 7.844, 20.927], [6.573, 1.387, 20.541], [9.663, 10.001, 20.184], [4.903, 2.771, 23.088], [6.653, 1.364, 22.604], [7.527, 7.9, 12.787], [0.199, 8.703, 15.044], [5.641, 9.869, 17.041], [5.0, 2.742, 20.809], [2.007, 6.16, 16.358], [8.645, 9.886, 17.302], [7.216, 4.548, 20.543], [4.887, 7.455, 15.927], [0.949, 8.463, 17.389], [1.992, 3.912, 13.714], [6.772, 2.502, 18.677], [4.698, 5.254, 17.483], [1.152, 3.842, 17.646], [6.234, 6.444, 16.959], [5.847, 8.987, 15.355], [0.809, 5.385, 13.132], [7.36, 7.992, 15.885], [8.523, 3.881, 19.271], [7.287, 0.714, 17.282], [8.591, 5.584, 13.47], [0.132, 3.435, 15.158], [10.445, 2.411, 16.813], [5.348, 8.926, 13.491], [9.137, 4.206, 17.359], [2.889, 4.544, 17.208], [1.848, 7.965, 15.468], [1.128, 1.0, 16.881]]}, "structure_after_r2SCAN": {"cell_angstrom": [10.5, 10.5, 30.0], "elements": "O Si O Si O O O Si O O Si Si O O Si Si O Si O Si O O O O O O Si O O Si Si O Si O O O O O O O O O Si O Si Si Si Si O O O O O O O O Si Si O O O O Si Si O O Si O O O O Si O O Hf O Hf O O O O O O O Hf Hf O Hf O O O O O O O O O O O Hf O Hf O O O Hf Hf O Hf O Hf O O O O Hf O O O O O Hf Hf Hf O Hf O Hf O O O O O Hf Hf O Hf Hf Hf O Hf O Hf O O O O O O O O O O Zr O O O Nb Nb O O Nb Zr O O Nb O O Nb Nb O", "tags": "100110101110011100010110001110011100100000011001011110001000101100111110121121111111111222122111222222212111222122212121222111112221211222211122111111111111111111111111111", "positions_angstrom": [[6.06, 1.85, 12.559], [8.084, 5.656, 6.809], [2.458, 1.23, 8.005], [1.52, 2.171, 11.302], [4.084, 6.115, 10.142], [4.621, 7.228, 5.714], [2.264, 3.025, 10.117], [8.967, 0.831, 7.393], [2.051, 7.614, 13.55], [5.757, 8.213, 10.697], [4.386, 5.456, 11.599], [7.81, 8.662, 7.011], [7.625, 8.585, 8.644], [8.369, 6.485, 10.836], [1.029, 6.904, 12.48], [6.594, 9.211, 9.751], [8.011, 5.58, 8.438], [2.859, 3.557, 5.976], [8.404, 7.239, 6.482], [8.631, 6.904, 12.376], [5.014, 1.647, 7.452], [10.07, 7.609, 12.511], [8.863, 1.642, 10.607], [6.356, 9.006, 6.379], [0.539, 3.223, 8.174], [4.599, 8.04, 8.177], [6.268, 2.924, 11.341], [9.572, 4.258, 10.004], [5.198, 6.533, 12.517], [5.016, 5.669, 6.128], [3.93, 6.607, 8.604], [7.287, 10.131, 10.873], [1.235, 7.377, 9.449], [3.169, 4.97, 12.526], [9.648, 1.973, 6.445], [4.716, 5.544, 7.706], [1.277, 0.765, 10.569], [10.43, 6.488, 9.161], [6.643, 5.344, 6.044], [5.637, 10.237, 8.967], [2.336, 6.854, 8.362], [2.965, 3.714, 7.588], [6.07, 1.26, 8.599], [7.746, 3.582, 11.619], [5.898, 7.958, 12.29], [10.417, 3.417, 6.655], [4.815, 8.59, 6.648], [8.59, 0.302, 11.48], [9.85, 0.458, 8.688], [9.8, 9.814, 11.102], [8.391, 0.713, 13.033], [0.128, 2.915, 11.864], [1.655, 7.102, 10.997], [3.967, 4.629, 5.381], [7.546, 1.38, 7.952], [0.984, 8.976, 9.253], [7.181, 1.598, 13.73], [3.644, 0.997, 6.863], [3.87, 9.921, 6.433], [9.304, 4.615, 6.424], [5.271, 4.149, 11.358], [1.226, 3.705, 5.672], [9.087, 5.735, 9.613], [9.195, 3.14, 11.064], [8.76, 9.914, 6.606], [3.258, 1.998, 5.616], [0.232, 10.26, 9.845], [6.598, 0.624, 14.946], [6.042, 2.209, 9.904], [2.9, 3.873, 15.44], [2.346, 2.235, 12.671], [2.073, 2.758, 8.54], [6.815, 10.628, 19.051], [3.032, 9.34, 22.574], [2.078, 10.159, 17.688], [3.724, 0.675, 18.28], [1.28, 8.225, 22.86], [2.0, 6.005, 18.729], [1.502, 0.522, 19.485], [9.7, 2.468, 18.638], [9.747, 5.233, 19.527], [3.455, 3.388, 18.493], [4.719, 0.427, 20.534], [6.897, 5.441, 15.629], [3.117, 1.745, 20.003], [2.979, 7.127, 20.053], [4.887, 8.168, 20.671], [10.03, 0.312, 23.963], [8.279, 4.41, 24.389], [4.778, 4.409, 24.396], [6.914, 5.518, 18.264], [8.282, 1.604, 24.338], [1.282, 9.664, 24.386], [8.08, 7.904, 20.758], [2.857, 9.498, 15.815], [4.606, 5.762, 20.046], [10.029, 9.34, 22.573], [8.279, 9.662, 24.388], [4.779, 6.853, 24.339], [3.031, 5.56, 23.965], [10.027, 1.563, 22.378], [3.032, 0.309, 23.965], [1.277, 6.854, 24.332], [9.382, 7.498, 18.294], [1.276, 1.605, 24.335], [10.301, 1.473, 20.266], [8.65, 4.624, 14.955], [8.658, 1.991, 16.282], [6.53, 0.31, 23.965], [3.032, 4.09, 22.574], [8.278, 2.974, 22.863], [8.345, 2.537, 20.668], [6.526, 4.091, 22.575], [3.032, 1.563, 22.383], [4.78, 9.661, 24.392], [5.269, 4.231, 18.991], [6.524, 6.814, 22.383], [1.394, 2.691, 20.746], [6.527, 9.342, 22.573], [3.201, 8.607, 18.689], [10.03, 6.812, 22.378], [8.278, 8.225, 22.862], [6.528, 5.559, 23.967], [9.35, 8.442, 16.382], [9.685, 6.443, 15.899], [9.865, 8.302, 20.05], [6.109, 7.834, 18.41], [4.987, 9.583, 18.992], [1.283, 4.412, 24.388], [3.031, 6.813, 22.381], [4.783, 1.604, 24.341], [7.655, 3.029, 14.279], [8.281, 6.851, 24.332], [0.078, 5.886, 17.659], [6.478, 6.772, 20.192], [10.031, 4.088, 22.573], [4.78, 8.223, 22.864], [1.282, 2.974, 22.861], [10.031, 5.56, 23.962], [1.271, 8.034, 20.707], [6.458, 1.571, 20.33], [9.562, 10.172, 19.942], [4.779, 2.973, 22.865], [6.528, 1.565, 22.381], [7.459, 7.959, 12.748], [0.108, 8.904, 14.904], [5.511, 10.044, 16.887], [4.892, 2.934, 20.615], [1.898, 6.29, 16.206], [8.552, 10.063, 17.096], [7.088, 4.738, 20.34], [4.749, 7.606, 15.776], [0.825, 8.556, 17.249], [1.878, 3.941, 13.617], [6.666, 2.686, 18.487], [4.607, 5.376, 17.281], [1.024, 4.003, 17.477], [6.129, 6.589, 16.775], [5.678, 9.142, 15.216], [0.711, 5.416, 13.002], [7.208, 8.146, 15.75], [8.432, 4.078, 19.086], [7.181, 0.876, 17.103], [8.514, 5.637, 13.339], [0.033, 3.541, 14.998], [10.353, 2.552, 16.664], [5.267, 9.063, 13.34], [9.039, 4.396, 17.182], [2.781, 4.694, 17.068], [1.735, 8.113, 15.348], [0.982, 1.109, 16.726]]}, "run_times": ["melt and quench of 2 cells with the learned potential PET-MAD, 64 runs (171 atoms): 4,089 to 6,558 s each on 4 vCPUs (AMD EPYC).", "r²SCAN relaxation, 128 runs (171 atoms): 105 to 1,025 s each on 16 vCPUs (AMD EPYC, Intel Xeon).", "HSE06 single point, 4 runs (171 atoms): 503 to 756 s each on 16 vCPUs (AMD EPYC)."]}